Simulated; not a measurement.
{"formula": "Ba2CaRuO6", "space_group": "Fm-3m", "property": "plasma frequency and Fermi velocity", "method": {"name": "r²SCAN", "program": "The DFT code and BoltzTraP2 26.3.1", "known_error": "In our tests on 28 metals, its plasma frequencies missed the measured ones by 13% in the median and were mostly too high, most of all in the magnets Fe and FeSn, at 1.7 and 2.6 times the measured."}, "notes": ["BoltzTraP2 interpolated the bands from 554 irreducible k-points. The sums over the Fermi surface are at 300 K, without spin–orbit coupling. The plasma frequency is Drude's, unscreened. All electrons are taken to have one mean free path λ, which isn't calculated. Correlations that make electrons heavier are left out.", "These are the figures of the magnetic order that is given, and can change much with that order.", "The remaining notes are on the crystal's structure and ground state.", "Without a U, r²SCAN can turn an insulating oxide or halide with moments into a metal.", "r²SCAN can give a metal moments that are too large, or that the real one lacks, and can choose the wrong order."], "caution": "The crystal's structure or ground state is in some doubt; see the notes after the results.", "values": {"plasma_frequency_eV": 1.31, "rms_fermi_velocity_1e5_m_per_s": 1.24, "resistivity_times_mean_free_path_1e-16_ohm_m2": 37.7, "spin_polarisation_of_current_percent": 100}, "structure": {"cell": {"a": 8.343}, "sites": [["Ba", "8c", 0.25, 0.25, 0.25], ["Ca", "4a", 0, 0, 0], ["Ru", "4b", 0.5, 0.5, 0.5], ["O", "24e", 0.2707, 0, 0]], "relaxed_in": "r²SCAN", "starting_structure": "a calculated one from the Open Quantum Materials Database"}, "ground_state": {"method": "r²SCAN", "program": "dft", "energy_above_hull_meV_per_atom": 0, "magnetic_order": "ferromagnetic"}, "notes_on_the_results": {"notes": ["The mean plasma frequency is 1.31 eV for the majority spin and 0.00 eV for the minority spin, which add in squares. In these sums the two spins have 0.62 and 0.00 states per eV and atom. With one relaxation time, the current's spin polarisation is 100%, in favour of the majority spin.", "The remaining notes are on the crystal's structure and ground state.", "The crystal's relaxation began in space group I4/m with 10 atoms in the primitive cell, and ended within 0.03 Å of the higher symmetry of space group Fm-3m.", "The Ru ions lie on a symmetry axis and, by a rough count from the net moment, may have their d level partly filled. Uniform strains that split it led to no clearly lower state, but no run started from a Jahn–Teller distortion that alternates from ion to ion. So r²SCAN could have missed a gap that needs such a distortion, or an order of the orbitals or charges.", "The ground state leaves out spin–orbit coupling, which is strong on Ru, and can change or remove the moments, and with them the order and any gap."]}, "run_times": {"this_property": ["r²SCAN single point with band energies, 5 runs (10 atoms, 576 k-points, spin-polarised): from 16 s (bands at 78 k-points) to 28 s (bands at 554 k-points) on 16 vCPUs (AMD EPYC), summing to 1.9 min.", "BoltzTraP2, band interpolation and Boltzmann transport, 3 runs (10 atoms, 3 bands): from 3 s (78 irreducible k-points) to 4 s (554 irreducible k-points) on 4 vCPUs (Intel Xeon), summing to 11 s.", "Together these used 31 vCPU-minutes."]}}